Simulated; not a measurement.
{"formula": "Ba2V2Te2O11", "space_group": "P2_1/m", "property": "a U for most anions' p and metals' d shells, and the gap", "method": {"name": "ACBN0, starting from the crystal as relaxed in r²SCAN", "program": "Octopus 16.4; Quantum ESPRESSO 7.5", "run_in": "PBEsol+U by ACBN0", "as_run": ["Octopus calculated a U, less its J, for each shell below, from its own orbitals and occupations by ACBN0, self-consistently in PBEsol, without spin or spin–orbit coupling and with no atom moved."], "by_quantity": ["band gap: PBEsol with ACBN0's U's"], "in_general": "ACBN0 gives most anions' p shells and most metals' filled or filling d shells a U, from their Hartree–Fock energy, self-consistently in PBEsol without spin–orbit coupling. Its orbitals aren't orthogonalised, which can change gaps by 1 eV. A magnet starts from its ground state's order, and its orbitals' states aren't searched. On 67 crystals, four magnetic, our tests missed measured gaps by 0.5 eV on average, and by up to 2.4. Octopus calculates the U's and the bands, and Quantum ESPRESSO checks the gap with the same U's. Our own scripts read the gaps from them."}, "notes": ["Octopus calculated a U, less its J, for each shell below, from its own orbitals and occupations by ACBN0, self-consistently in PBEsol, without spin or spin–orbit coupling and with no atom moved.", "The band edges were sought on the k-mesh, and at the ground state's own edges and nearest valleys."], "values": {"band_gap_by_ACBN0_in_eV": 3.27, "mean_U_of_the_most_electronegative_anion's_p_shell_by_ACBN0_in_eV": 7.0}, "structure": {"cell": {"a": 7.525, "b": 7.684, "c": 9.629, "beta": 93.81}, "sites": [["Ba", "2e", 0.1313, 0.25, 0.3556], ["Ba", "2e", 0.8662, 0.25, 0.9275], ["V", "2e", 0.3887, 0.25, 0.0754], ["V", "2e", 0.6854, 0.25, 0.5131], ["Te", "4f", 0.289, 0.0359, 0.7382], ["O", "2e", 0.1959, 0.25, 0.6464], ["O", "2e", 0.3385, 0.25, 0.8896], ["O", "2e", 0.4846, 0.25, 0.4346], ["O", "2e", 0.6145, 0.25, 0.1175], ["O", "2e", 0.6787, 0.25, 0.6832], ["O", "4f", 0.082, 0.5195, 0.8195], ["O", "4f", 0.1949, 0.5676, 0.5507], ["O", "4f", 0.2957, 0.0751, 0.1422]], "relaxed_in": "r²SCAN", "starting_structure": "a measured one from the Crystallography Open Database"}, "notes_on_the_results": {"notes": ["Hubbard U: V1 3d 0.31, V2 3d 0.33, O1 2p 6.15, O2 2p 6.85, O3 2p 7.40, O4 2p 7.07, O5 2p 7.27, O6 2p 6.81, O7 2p 6.84, O8 2p 7.24 and Te 5p 0.25 eV. No other shell gets one. A state counts towards a U by its share on that shell, so the U is smaller, often by half, where the shell's band mixes with another.", "Band gap: those U's give 3.27 eV (Quantum ESPRESSO, which checks it, gives 3.31 eV). It is direct. In plain PBEsol, on the same structure, the gap is 3.23 eV."]}, "run_times": {"this_calculation": ["Octopus, PBEsol ACBN0 self-consistent DFT+U ground state with a second run without U (34 atoms, 2×2×2 k-mesh, 44×46×58 real-space grid): 1.9 h on 32 vCPUs (AMD EPYC)."]}}